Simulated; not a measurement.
{"formula": "Sc6CrRu5", "space_group": "Cmmm", "property": "magnetic moments under pressure", "method": {"name": "r²SCAN, from cells of slightly less and more volume with the shape and atoms relaxed, at 0 K", "program": "dft", "known_error": "In our tests of r²SCAN on three strongly magnetic metals, the net moment's fall with pressure was within 12% of the measured one in two of them, but three times too small in YFe₂, and in 29 crystals whose d ln m/d ln V was 1 or more, another meta-GGA found no magnetic order in half, and typically differed by a factor of two in the rest."}, "notes": ["The remaining notes are on the crystal's structure and ground state.", "r²SCAN puts the magnetic metals Cr, Fe and Co too low in energy beside many of their compounds, so one that has been made can seem unstable, most of all where that element is among its competing phases.", "r²SCAN can give a metal moments that are too large, or that the real one lacks, and can choose the wrong order."], "values": {"log_moment_slope_with_log_volume": 0.79, "hydrostatic_bulk_modulus_GPa": 135}, "structure": {"cell": {"a": 4.536, "b": 13.659, "c": 6.464}, "sites": [["Sc", "4k", 0, 0, 0.263], ["Sc", "8n", 0, 0.3287, 0.2554], ["Cr", "2b", 0.5, 0, 0], ["Ru", "2c", 0.5, 0, 0.5], ["Ru", "4i", 0, 0.1616, 0], ["Ru", "4j", 0, 0.1666, 0.5]], "relaxed_in": "r²SCAN", "starting_structure": "a calculated one from the Alexandria database"}, "ground_state": {"method": "r²SCAN", "program": "dft", "energy_above_hull_meV_per_atom": 16, "magnetic_order": "antiferromagnetic"}, "notes_on_the_results": {"notes": ["With 2% less and more volume (steps of 0.02 in ln V), and the shape and atoms relaxed, in the same magnetic order, the pressure changes by +2.80 and −2.58 GPa, which is a bulk modulus of 135 GPa. Each 1% of volume changes a by 0.34%, b by 0.32% and c by 0.34%.", "The integral of the spin density's size, which is 0.45 μB per atom, changes by −1.59% when squeezed and by +1.59% when stretched, so d ln m/d ln V is 0.79."]}, "run_times": {"this_property": ["r²SCAN relaxation in a fixed cell, 6 runs (24 atoms, 216 k-points, spin-polarised): from 57 s (1 step) to 2.6 min (3 steps) on 16 vCPUs (Intel Xeon), summing to 11 min."]}}